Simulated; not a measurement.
{"formula": "EuS", "space_group": "Fm-3m", "property": "the elastic constants, and the bulk, shear and Young's moduli", "method": {"name": "small strains, starting from the crystal as relaxed in r²SCAN+D3", "program": "our DFT code", "run_in": "r²SCAN+D3", "as_run": ["Our DFT code strained the relaxed crystal, in r²SCAN+D3."], "in_general": "The cell is strained slightly along each independent direction, its atoms are relaxed, and the elastic constants are read from the stresses, in the ground state's own method and magnetic order. The moduli are Hill's means for a dense polycrystal at 0 K. They say how a perfect crystal gives at first, and nothing of when it yields or breaks. Our DFT code, VASP or ABINIT gives the forces and stresses, and our own scripts fit the constants to them. Outside our DFT code they also relax the atoms, and they correct VASP's stress for its cutoff.", "caveats": ["The ground state's runs didn't search the filling of the open d or f shell, so a state of lower energy, perhaps with a gap, may have been missed."]}, "notes": ["Our DFT code strained the relaxed crystal, in r²SCAN+D3."], "structure": {"cell": {"a": 5.834}, "sites": [["Eu", "4a", 0, 0, 0], ["S", "4b", 0.5, 0.5, 0.5]], "relaxed_in": "r²SCAN+D3", "starting_structure": "a measured one from the Crystallography Open Database"}, "values": {"bulk_modulus_in_GPa": 57, "shear_modulus_in_GPa": 43, "Young's_modulus_in_GPa": 102}, "notes_on_the_results": {"notes": ["Elastic constants in GPa (atoms relaxed under strains of about 2%): C₁₁ = 151, C₁₂ = 9.4, C₄₄ = 30.0.", "A polycrystal, by Hill's mean: bulk modulus 56.7 GPa, shear modulus 42.7 GPa, Young's modulus 102 GPa, Poisson's ratio 0.20."]}, "run_times": {"this_calculation": ["Our DFT code, r²SCAN+D3 relaxation in a fixed cell for the elastic constants, 3 runs (2 atoms, 20×20×20 k-mesh, spin-polarised, 1 step): 11 to 59 s each on 16 vCPUs (Intel Xeon), summing to 1.9 min."]}}